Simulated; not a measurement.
{"formula": "Pt6ZnGa", "space_group": "P4/mmm", "property": "relaxed structure and formation energy", "method": {"name": "r²SCAN", "program": "our DFT code", "known_error": "On alloys and other crystals with few anions or none in our tests, it missed measured formation enthalpies by 0.05 eV per atom and volumes by 1.5% on average. Its competing phases and elements may have used any of our builds. Put on one zero, their energies agreed within 0.13 meV per atom in nine of ten, but about one magnetic run in fifty ended in another state."}, "notes": ["A learned potential took the relaxation's first steps, and DFT finished it. No distortion of lower symmetry was looked for, except any that an order of spins or orbitals brings, so the crystal may be unstable against one.", "The values with spin–orbit coupling rest on a further run, with no atom moved. All the others leave it out. In our tests on six compounds, our DFT code and VASP differed by 0.01 eV per atom on average in the coupling's effect on the formation energy.", "The hull is built from a list of measured and predicted phases of these elements, in the same method. Most of those were relaxed by a learned potential and then loosely by DFT, which in a few left the potential's cell as it was.", "In our tests the cohesive energies of 22 transition metals missed by 0.4 eV per atom on average, and a compound carries its elements' errors in proportion.", "The states at the Fermi level are averaged over about 0.1 eV.", "A label such as Pt1 counts that element's sites, in the structure's order.", "The formation energy is relative to fcc Pt, hcp Zn and α-Ga.", "Our list of phases has no other structure of this formula, so none was compared."], "values": {"formation_energy_eV_per_atom": -0.407, "energy_above_hull_meV_per_atom": 15, "cohesive_energy_eV_per_atom": 5.21, "band_gap_eV": 0.0, "states_at_fermi_level_per_eV_per_atom": 0.75, "unenhanced_sommerfeld_coefficient_mJ_per_K2_per_mol_of_atoms": 1.77, "density_g_per_cm3": 18.25, "volume_Å3_per_atom": 14.85, "magnetic_order": "none", "formation_energy_with_spin_orbit_eV_per_atom": -0.379, "band_gap_with_spin_orbit_eV": 0.0, "states_at_fermi_level_with_spin_orbit_per_eV_per_atom": 0.78, "dimensions_of_bonding": 3, "is_polar": false, "nearest_neighbours_Å": {"Pt–Ga": 2.76, "Pt–Pt": 2.76, "Pt–Zn": 2.76}, "neighbours": {"Pt1": "8 Pt at 2.76 Å and 4 Zn at 2.76 Å [cuboctahedron]", "Pt2": "8 Pt at 2.76 Å and 4 Ga at 2.76 Å [cuboctahedron]", "Pt3": "8 Pt at 2.76 Å, 2 Zn at 2.76 Å and 2 Ga at 2.76 Å [cuboctahedron]", "Zn": "12 Pt at 2.76 Å [cuboctahedron]", "Ga": "12 Pt at 2.76 Å [cuboctahedron]"}, "shortest_distances_of_other_pairs_Å": {"Zn–Ga": 3.9, "Zn–Zn": 3.9, "Ga–Ga": 3.9}, "lowest_mixture_of_other_formulas": [{"formula": "Pt3Ga", "space_group": "P4/mbm", "share_of_atoms": 0.5, "formation_energy_eV_per_atom": -0.48, "structure_is_from": "the Materials Project"}, {"formula": "Pt3Zn", "space_group": "Pm-3m", "share_of_atoms": 0.5, "formation_energy_eV_per_atom": -0.364, "structure_is_from": "the Materials Project"}], "energy_above_that_mixture_meV_per_atom": 15}, "structure": {"cell": {"a": 3.902, "c": 7.801}, "sites": [["Pt", "1a", 0, 0, 0], ["Pt", "1b", 0, 0, 0.5], ["Pt", "4i", 0, 0.5, 0.25], ["Zn", "1c", 0.5, 0.5, 0], ["Ga", "1d", 0.5, 0.5, 0.5]], "relaxed_in": "r²SCAN", "before_relaxation": {"source": "a calculated one from the Alexandria database", "space_group": "P4/mmm", "cell": {"a": 3.939, "c": 7.87}, "sites": [["Pt", "1a", 0, 0, 0], ["Pt", "1b", 0, 0, 0.5], ["Pt", "4i", 0, 0.5, 0.2501], ["Zn", "1c", 0.5, 0.5, 0], ["Ga", "1d", 0.5, 0.5, 0.5]]}}, "notes_on_the_results": {"notes": ["The relaxed crystal is itself among the listed phases, one from Alexandria.", "No lower state came from starting with parallel or opposed spins."]}, "run_times": {"relaxation_and_ground_state": ["The learned potential PET-MAD, first guess at the structure, which DFT may not use (8 atoms): 10 s on 4 vCPUs (Intel Xeon).", "Our DFT code, r²SCAN single point, 11 runs (8 atoms): from 5 s (64 k-points, spin-polarised) to 15 s (294 k-points, spin-polarised, light settings) on 4 vCPUs (AMD EPYC), summing to 1.9 min.", "Our DFT code, r²SCAN relaxation (8 atoms, 300 k-points, 4 steps): 13 s on 4 vCPUs (AMD EPYC).", "Our DFT code, r²SCAN single point with band energies (8 atoms, 384 k-points, bands at 175 k-points): 13 s on 4 vCPUs (AMD EPYC).", "Our DFT code, r²SCAN single point with density of states (8 atoms, 144 k-points, 1,152-point k-mesh for the density of states): 13 s on 4 vCPUs (AMD EPYC).", "Our DFT code, r²SCAN+SOC single point with density of states (8 atoms, 144 k-points, 1,152-point k-mesh for the density of states): 17 s on 16 vCPUs (AMD EPYC).", "Together these used 15 vCPU-minutes."]}}